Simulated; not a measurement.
{"formula": "BaIr2F12", "space_group": "P-1", "property": "altermagnetism and spin splitting", "method": {"name": "r²SCAN+rVV10", "program": "dft", "known_error": "Its classing of a given order agreed with a second analysis for all 137 antiferromagnets in our tests, so it is as sure as the calculated order and structure."}, "notes": ["These values belong to the calculated collinear order, which may well not be the real one, and another order would have others.", "The values leave out spin–orbit coupling.", "The remaining notes are on the crystal's structure and ground state.", "The ground state's two gaps alone don't show whether spin–orbit coupling has inverted the bands.", "Without a U, the gap in r²SCAN+rVV10 of a compound with moments on an open d shell can be several times too narrow.", "With spin–orbit coupling a gap in r²SCAN+rVV10 is usually too narrow, unless the bands are inverted, so it needn't be nearer the real one than the gap without.", "The magnetic orders were compared without spin–orbit coupling, which is strong on Ir, and can change which is lowest.", "r²SCAN+rVV10 can choose the wrong magnetic order, or give one to a crystal that really has none."], "caution": "The crystal's structure or ground state is in some doubt; see the notes after the results.", "values": {"is_altermagnet": false, "largest_spin_moment_within_a_sphere_μB": 0.84}, "structure": {"cell": {"a": 4.872, "b": 4.965, "c": 8.716, "alpha": 92.6, "beta": 102.25, "gamma": 97.04}, "sites": [["Ba", "1a", 0, 0, 0], ["Ir", "2i", 0.3129, 0.3954, 0.725], ["F", "2i", 0.0449, 0.8254, 0.3037], ["F", "2i", 0.1544, 0.6806, 0.623], ["F", "2i", 0.2247, 0.5363, 0.9135], ["F", "2i", 0.3315, 0.3725, 0.2247], ["F", "2i", 0.398, 0.239, 0.5513], ["F", "2i", 0.4619, 0.1108, 0.8519]], "relaxed_in": "r²SCAN+rVV10", "starting_structure": "a calculated one from the Open Quantum Materials Database"}, "ground_state": {"method": "r²SCAN+rVV10", "program": "dft", "energy_above_hull_meV_per_atom": 0, "magnetic_order": "antiferromagnetic", "kind_of_order_is_decided_in_this_method": false}, "notes_on_the_results": {"notes": ["In the calculated order, spins are opposed in all of the Ir–Ir pairs at 4.67 Å and in all at 4.77 Å. The real crystal's pattern can be another.", "It isn't an altermagnet, since an inversion takes one spin's atoms to the other's, which makes the two spins' bands the same at every k-point. None of the orders that were searched is one.", "The remaining notes are on the crystal's structure and ground state.", "The crystal's relaxation began in space group P1 with 15 atoms in the primitive cell, and ended within 0.03 Å of the higher symmetry of space group P-1.", "The magnetic order is undecided, since the lowest states are too close to rank with confidence.", "The gap depends on the order: in r²SCAN+rVV10 and on the same k-points, another state, with a net moment of 4.0 μB per formula unit, has a gap that is 0.09 eV narrower.", "By the formula's charges, its Ir has four 5d electrons, and in an octahedron spin–orbit coupling usually leaves such an ion with no moment (J = 0). So the real crystal may well have no moments on Ir, and no order of them. In our tests K₂OsBr₆ and Ba₂YIrO₆ kept their moments even with the coupling, though both are really non-magnetic (Warzanowski et al., doi:10.1103/PhysRevB.108.125120, 2023; and Hammerath et al., arXiv:1707.06027, 2017)."]}}